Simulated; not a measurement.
{"formula": "GdC6N9", "space_group": "Cmcm", "property": "Mössbauer parameters", "of": {"nucleus": "155Gd"}, "method": {"name": "r²SCAN", "program": "dft", "known_error": "In our tests its isomer shifts missed 17 measured ones by 0.02 mm/s on average, of a range of 0.7."}, "notes": ["The parameters are for atoms at rest. Velocities are for the γ ray of 86.5 keV. The coupling is eQVzz, for the ground level's tabulated quadrupole moment Q of +1270 mb (Stone, IAEA, INDC(NDS)-0833, 2021).", "The isomer shift is against a source in SmPd₃, from the density at the nucleus by a straight line that is fitted to the measured shifts of 17 sites. Thirteen of those sites are in closely related silicides, and none is in an oxide. In our tests on three metals, Vzz was 0.4 to 1.6 times the measured one.", "Spin–orbit coupling is left out, which can move the gradients at and beside Gd. In our tests it moved some heavy elements' by next to nothing, and Bi's in Bi₂Se₃ by over half.", "The gradients are those of the magnetic state, whose order, uneven filling of the orbitals or slight distortion can give a site a gradient or an asymmetry that the structure's symmetry forbids.", "The remaining notes are on the crystal's structure and ground state.", "The gap in r²SCAN is typically 20 to 30% too narrow, by our tests.", "r²SCAN can choose the wrong magnetic order, or give one to a crystal that really has none."], "caution": "The crystal's structure or ground state is in some doubt; see the notes after the results.", "structure": {"cell": {"a": 7.714, "b": 11.497, "c": 10.264}, "sites": [["Gd", "4c", 0, 0.2137, 0.25], ["C", "8g", 0.1452, 0.9123, 0.25], ["C", "16h", 0.1462, 0.3562, 0.5527], ["N", "4c", 0, 0.9692, 0.25], ["N", "8f", 0, 0.3455, 0.0082], ["N", "8g", 0.2199, 0.3668, 0.25], ["N", "16h", 0.2162, 0.1378, 0.0991]], "relaxed_in": "r²SCAN", "starting_structure": "a calculated one from the Materials Project"}, "values": {"sites": {"Gd": {"isomer_shift_mm_per_s": 0.58, "quadrupole_coupling_mm_per_s": -6.86, "Vzz_1e21_V_per_m2": -15.6, "asymmetry": 0.16, "Vzz_axis": "along a"}}}, "ground_state": {"method": "r²SCAN", "program": "dft", "energy_above_hull_meV_per_atom": 288, "magnetic_order": "ferromagnetic", "kind_of_order_is_decided_in_this_method": false}, "notes_on_the_results": {"notes": ["No hyperfine field is given, since in our tests at Eu and Gd its contact part was 3 to 8 times the whole measured field.", "The remaining notes are on the crystal's structure and ground state.", "The magnetic order is undecided, since the lowest states are too close to rank with confidence.", "The gap depends on the order: in r²SCAN and on the same k-points, another state, with opposed spins and no net moment, has a gap that is 0.05 eV wider."]}, "run_times": {"this_property": ["r²SCAN single point with electric field gradients (32 atoms, 96 k-points, spin-polarised): 38 s on 16 vCPUs (AMD EPYC)."]}}